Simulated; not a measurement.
{"formula": "Mg3N2", "space_group": "P6_3/mmc", "property": "infrared spectrum", "method": {"name": "r²SCAN, from the harmonic vibrations at Γ and the Born charges", "program": "dft", "known_error": "In our tests of r²SCAN on 200 measured infrared and Raman lines of 41 crystals, half of the frequencies were within 1.6% and nine in ten within 7%, soft ones worst, but no intensity was compared with a measurement."}, "notes": ["By symmetry, the optical modes are A1g + E1g + 3E2g, seen in Raman spectra alone; 3A2u + 3E1u, seen in infrared spectra alone; and 3B1g + 2B2u + 2E2u, seen in neither.", "Only a few kinds of bond are examined in naming a mode's motion, so it may also stretch others.", "The lines are at their harmonic, transverse frequencies. Stability away from Γ wasn't calculated. Intensities are areas, averaged over directions and for a mole of the formula as it's written. A relative one has the largest as 100, and is null where symmetry forbids the line. Brackets give the direction of the field that is absorbed. Only the main shares of the kinetic energy are given.", "The remaining notes are on the crystal's structure and ground state.", "The gap in r²SCAN is typically 20 to 30% too narrow, by our tests."], "caution": "The crystal's structure or ground state is in some doubt; see the notes after the results.", "values": {"infrared_active_lines": 6, "strongest_line_cm-1": 399, "its_intensity_km_per_mol": 1497, "total_intensity_km_per_mol": 3958, "highest_polar_longitudinal_frequency_cm-1": 731, "lines": [{"frequency_cm-1": 143, "symmetry": "E2u", "relative_intensity": null, "raman_active": false, "kinetic_energy": "Mg 77%, N 23%"}, {"frequency_cm-1": 155, "symmetry": "E2g", "relative_intensity": null, "raman_active": true, "kinetic_energy": "Mg 69%, N 31%"}, {"frequency_cm-1": 196, "symmetry": "A2u (∥ c)", "relative_intensity": 36, "raman_active": false, "kinetic_energy": "Mg 63%, N 37%"}, {"frequency_cm-1": 202, "symmetry": "B1g", "relative_intensity": null, "raman_active": false, "kinetic_energy": "Mg 87%"}, {"frequency_cm-1": 228, "symmetry": "E1u (⊥ c)", "relative_intensity": 2, "raman_active": false, "kinetic_energy": "Mg 69%, N 31%"}, {"frequency_cm-1": 246, "symmetry": "B2u", "relative_intensity": null, "raman_active": false, "kinetic_energy": "Mg 60%, N 40%"}, {"frequency_cm-1": 290, "symmetry": "E1g", "relative_intensity": null, "raman_active": true, "kinetic_energy": "Mg 100%"}, {"frequency_cm-1": 304, "symmetry": "E2g", "relative_intensity": null, "raman_active": true, "kinetic_energy": "Mg 96%"}, {"frequency_cm-1": 399, "symmetry": "E2u", "relative_intensity": null, "raman_active": false, "kinetic_energy": "N 77%, Mg 23%", "motion": "stretches Mg–N"}, {"frequency_cm-1": 399, "symmetry": "E1u (⊥ c)", "relative_intensity": 100, "raman_active": false, "kinetic_energy": "N 77%, Mg 23%", "motion": "stretches Mg–N"}, {"frequency_cm-1": 421, "symmetry": "B1g", "relative_intensity": null, "raman_active": false, "kinetic_energy": "Mg 85%"}, {"frequency_cm-1": 457, "symmetry": "A2u (∥ c)", "relative_intensity": 32, "raman_active": false, "kinetic_energy": "Mg 57%, N 43%"}, {"frequency_cm-1": 491, "symmetry": "A1g", "relative_intensity": null, "raman_active": true, "kinetic_energy": "Mg 100%"}, {"frequency_cm-1": 545, "symmetry": "B2u", "relative_intensity": null, "raman_active": false, "kinetic_energy": "N 60%, Mg 40%", "motion": "stretches Mg–N"}, {"frequency_cm-1": 580, "symmetry": "A2u (∥ c)", "relative_intensity": 29, "raman_active": false, "kinetic_energy": "N 93%", "motion": "stretches Mg–N"}, {"frequency_cm-1": 638, "symmetry": "E1u (⊥ c)", "relative_intensity": 65, "raman_active": false, "kinetic_energy": "N 65%, Mg 35%", "motion": "stretches Mg–N"}, {"frequency_cm-1": 638, "symmetry": "E2g", "relative_intensity": null, "raman_active": true, "kinetic_energy": "N 65%, Mg 35%", "motion": "stretches Mg–N"}, {"frequency_cm-1": 688, "symmetry": "B1g", "relative_intensity": null, "raman_active": false, "kinetic_energy": "N 72%, Mg 28%", "motion": "stretches Mg–N"}]}, "structure": {"cell": {"a": 3.458, "c": 12.08}, "sites": [["Mg", "2b", 0, 0, 0.25], ["Mg", "4f", "1/3", "2/3", 0.0793], ["N", "2a", 0, 0, 0], ["N", "2c", "1/3", "2/3", 0.25]], "relaxed_in": "r²SCAN", "starting_structure": "a guess, made by putting other elements into another crystal's structure, and relaxing or resizing it with learned potentials"}, "ground_state": {"method": "r²SCAN", "program": "dft", "energy_above_hull_meV_per_atom": 67, "magnetic_order": "none"}, "notes_on_the_results": {"notes": ["The Born charges, as means over directions and each element's atoms, are 1.74 for Mg and −2.61 for N.", "The remaining notes are on the crystal's structure and ground state.", "The crystal lies 67 meV per atom above another structure of this formula, one from the Materials Project in space group Ia-3."]}, "run_times": {"this_property": ["r²SCAN DFPT Γ-point phonons, permittivity and Born charges with their ground state (10 atoms, 192 k-points, further k-points of its own for the field's response): 25 s on 16 vCPUs (Intel Xeon)."]}}